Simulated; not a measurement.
{"formula": "CuScO2", "space_group": "R-3m", "property": "point defect", "of": {"defect": "Cl on O's site"}, "method": {"name": "r²SCAN supercell at one k-point, searched from several starting structures in PBEsol, relaxed in VASP, given its energies by single points in our DFT code, corrected for its size, and set against HSE06's band edges", "program": "VASP 6.6.1 for the supercells' structures, with our DFT code for their energies, our DFT code for the band edges and the permittivity, and pydefect 0.10.1 for the correction", "known_error": "Twenty donors' levels were 0.15 eV from measured ones on average, but the seven deeper than 0.1 eV were 0.4 off and the worst 1.4; formation energies were 0.5 eV off for Schottky and Frenkel pairs, nearly all in halides, and a like calculation of neutral oxygen vacancies was 0.8 eV off. All those tests but the oxygen vacancies' had VASP's energies for the supercells, and not our DFT code's. The cells weren't relaxed again in our DFT code, which would usually change the energies only slightly."}, "notes": ["Charges from +1 to −1 were calculated, in a supercell of 60 atoms whose images lie 9.6 Å apart. There, at one mean-value k-point, away from Γ, VASP relaxed ten defect structures with PBEsol, and then, with r²SCAN, the best at each charge that the defect held. A relaxation stops, often at its first step in the second functional, once it is predicted to gain under 4 meV more in the first or 8 meV in the second, and that gain is counted. One that runs out of steps may have up to 50 meV left. The size correction (after Kumagai and Oba) uses a static permittivity of 8.0 to 14.8 by axis.", "Cl₂ and O₂ are taken as no richer than at 1000 K and 1 bar, and all else is at 0 K.", "The remaining notes are on the crystal's structure and ground state.", "r²SCAN binds monovalent Cu in oxides too weakly against divalent Cu and the metal, by about 0.1 eV for each Cu atom in our test against measurement. So it makes Cu₂O unstable against CuO and Cu, though the real one is stable.", "r²SCAN puts Cu's and Ag's filled d levels too high, so such a compound's gap is typically 0.8 to 1.5 eV too narrow, and can close."], "caution": "Some of these results are doubtful; see the notes after them.", "structure": {"cell": {"a": 3.216, "c": 17.031}, "sites": [["Cu", "3a", 0, 0, 0], ["Sc", "3b", 0, 0, 0.5], ["O", "6c", 0, 0, 0.107]], "relaxed_in": "r²SCAN", "starting_structure": "a measured one from the Crystallography Open Database"}, "values": {"host_band_gap_eV": 3.6, "stable_charges": [1, -1], "further_charges_may_be_stable": true, "transition_levels": [{"charges": "+1/-1", "above_valence_band_eV": 2.77, "below_conduction_band_eV": 0.82}], "formation_energy_with_fermi_level_at_valence_band_top_eV": {"+1": 0.94, "-1": 6.49}, "formation_energy_with_fermi_level_in_mid_gap_eV": 2.74, "growth_for_these_energies": {"favours_the_defect": "most", "chemical_potentials_from_elements_at_0_K_eV": {"Cl": -1.2, "O": -1.54}, "in_equilibrium_with": ["the phases into which the crystal would decompose, in its place", "Cl₂ gas at 1000 K and 1 bar", "elemental Cu", "solid Sc₂O₃ from the Materials Project"]}}, "ground_state": {"method": "r²SCAN", "program": "our DFT code", "energy_above_hull_meV_per_atom": 12, "magnetic_order": "none"}, "notes_on_the_results": {"notes": ["Aligned by the mean electrostatic potential, HSE06's valence-band top lies 0.71 eV below r²SCAN's, and its conduction-band bottom 0.38 eV above r²SCAN's, whose gap is 2.51 eV with the supercell's settings. Unless it is said below, a deep level stays put while those edges move, so its depth changes by that edge's shift.", "The formation energies and levels are from single points in our DFT code with r²SCAN, at the same k-point, on the structures that VASP relaxed: the perfect cell's and the defect's at charges of +1, 0 and −1. The elements' energies are our DFT code's too, as the chemical potentials are. The structures, the spins, the orbitals that decide which states count and the trapped electron's binding are VASP's. So are r²SCAN's own gap and band edges above.", "The level (+1/−1) is where those two charges cross, but the charge 0 may be stable between them, since the search for a trapped electron found only one that has at most a quarter of its orbital on any one atom, and whose depth this method can't give. Such a carrier can still be a small polaron that one atom shares with its neighbours. By r²SCAN or r²SCAN+rVV10, with the self-interaction taken out, most that we examined had over two thirds of their orbital on seven atoms. The charge of −1 may not be stable at all, since the state at a charge of 0 may lie lower.", "At a charge of +1, it has 1 Cu at 2.20 Å and 3 Sc at 2.59 to 2.66 Å, where O had 1 Cu at 1.82 Å and 3 Sc at 2.12 Å, and lies 0.6 Å off the site, and one Cu atom has moved 1.3 Å off its site. At a charge of −1, it has 1 Cu at 2.23 Å and 3 Sc at 2.55 to 2.67 Å, where O had 1 Cu at 1.82 Å and 3 Sc at 2.12 Å, and lies 0.7 Å off the site, and one Cu atom has moved 1.2 Å off its site.", "These energies put the crystal 12 meV per atom above its competing phases of other formulas, which is within the functional's error, so it is taken as level with them, which narrows the chemical potentials' range or fixes them.", "These further numbers aren't settled. A state at a charge of 0 isn't counted, since a carrier might trap itself more deeply. If it is counted, then by r²SCAN's own states, at +1, 0 and −1, the metastable (+1/0) lies 0.80 eV below the conduction-band bottom. At a charge of 0 the search for a trapped electron found one that is bound by 0.89 eV, but only 17% of it lies on its leading atom. The distortion that traps the electron costs 0.76 eV, so that its light would peak at 1.96 eV.", "Only the nearest neighbours are listed, so longer bonds may be left out. HSE06 often makes so wide a gap too narrow, by a few tenths of an eV or, in the widest, by over 2 eV, so levels may lie further from one edge or both than is given, and one just inside the true gap may be missed. The edges' error also passes into the formation energies of charged states, and of those with a shallow or localised carrier."]}, "run_times": {"this_property": ["Our DFT code, r²SCAN single point, 5 runs: from 3 s (4 atoms, 196 k-points) to 95 s (60 atoms, 1 k-point, spin-polarised) on 4 vCPUs, summing to 3.1 min.", "Our DFT code, HSE06 single point with band energies, 2 runs (4 atoms, 196 k-points): 7 s (bands at 1 k-point) and 23 s (bands at 3 k-points) on 16 vCPUs (AMD EPYC).", "Our DFT code, r²SCAN single point with band energies (4 atoms, 432 k-points, bands at 4 k-points): 3 s on 4 vCPUs (AMD EPYC).", "Our DFT code, r²SCAN DFPT Γ-point phonons, permittivity and Born charges with their ground state (4 atoms, 338 k-points, further k-points of its own for the field's response): 13 s on 4 vCPUs (AMD EPYC).", "pydefect, finite-size charge corrections, 14 runs: 2 to 3 s each on 4 vCPUs, summing to 35 s.", "Its runs, timed or not, include those on the perfect crystal, and any on an element, but not those behind its hull of competing phases."]}}